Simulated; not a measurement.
{"formula": "LaMnSbO6", "space_group": "P312", "property": "band gap", "method": {"name": "HSE06, without phonons or spin–orbit coupling, but for the values that name the coupling", "program": "dft", "known_error": "In our tests on 44 magnetic insulators of 3d metals, HSE06 missed the measured gap, mostly an edge of absorption, by 0.7 eV on average, and was usually too wide."}, "notes": ["Whether the gap is direct is judged in the zone of the magnetic cell, which is twice as large as the crystal's primitive cell and folds its bands.", "Excitations within a partly filled d shell can absorb light far below this gap.", "That is with the moments along c, and is only an estimate, since a magnet's band edges may be other states in the two methods.", "The remaining notes are on the crystal's structure and ground state.", "r²SCAN+U can choose the wrong magnetic order, or give one to a crystal that really has none."], "structure": {"cell": {"a": 5.13, "c": 5.225}, "sites": [["La", "1a", 0, 0, 0], ["Mn", "1d", "1/3", "2/3", 0.5], ["Sb", "1f", "2/3", "1/3", 0.5], ["O", "6l", 0.0107, 0.379, 0.2926]], "relaxed_in": "r²SCAN+U (U = 1.7 eV on Mn)", "starting_structure": "a calculated one, made by putting other elements into a structure from the Materials Project or the Crystallography Open Database and relaxing it with the learned potential PET-OMat"}, "values": {"band_gap_eV": 4.27, "gap_type": "indirect", "least_direct_gap_eV": 4.35, "band_gap_with_spin_orbit_eV": 4.26, "sizes_of_the_largest_moments_within_atomic_spheres_μB": {"Mn": 2.65}}, "ground_state": {"method": "r²SCAN+U", "program": "dft", "energy_above_hull_meV_per_atom": 0, "band_gap_eV": 3.01, "band_gap_with_spin_orbit_eV": 3.0, "magnetic_order": "antiferromagnetic"}, "notes_on_the_results": {"notes": ["The gap with spin–orbit coupling is HSE06's, less the 0.01 eV that the coupling takes from the gap in r²SCAN+U on this structure."]}, "run_times": {"this_property": ["HSE06 single point with band energies (18 atoms, 30 k-points, bands at 6 k-points, spin-polarised): 64 s on 16 vCPUs (AMD EPYC)."]}}